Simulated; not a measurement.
{"formula": "PdIn", "space_group": "Pm-3m", "property": "sound speeds, the Debye temperature, and rough estimates of the thermal conductivity", "method": {"name": "Christoffel's equation for sound, starting from the crystal as relaxed in revPBE+D3", "program": "dft", "run_in": "revPBE+D3", "by_quantity": ["Debye temperature, longitudinal speed of sound, transverse speed of sound: revPBE+D3, from the elastic constants"], "in_general": "The elastic constants, from strained cells in the ground state's own method, give the speeds and the Debye temperature. Cahill's model gives the conductivity of a glass, and Slack's formula a rough one for the crystal, with no scattering calculated and the anharmonicity guessed from Poisson's ratio. In our test on 51 measured crystals, with r²SCAN's elastic constants, Slack's was typically off by a factor of 2.6, either way. The ground state's own program gives the stresses. Our own scripts fit the elastic constants to them, and apply the published formulas."}, "structure": {"cell": {"a": 3.242}, "sites": [["Pd", "1a", 0, 0, 0], ["In", "1b", 0.5, 0.5, 0.5]], "relaxed_in": "revPBE+D3", "starting_structure": "a calculated one from the Materials Project"}, "values": {"longitudinal_sound_speed_of_a_polycrystal_in_km/s": 4.2, "shear_sound_speed_of_a_polycrystal_in_km/s": 1.9, "Debye_mean_of_the_sound_speeds_in_km/s": 2.08, "highest_sound_speed_in_any_direction_in_km/s": 4.62, "lowest_sound_speed_in_any_direction_in_km/s": 1.23, "acoustic_impedance_of_a_polycrystal_in_MRayl": 45.3, "Debye_temperature_from_the_elastic_constants_in_K": 241, "least_lattice_thermal_conductivity_at_300_K_by_Cahill's_model_in_W/(m_K)": 0.63, "lattice_thermal_conductivity_at_300_K_by_Slack's_formula_in_W/(m_K)": null}, "notes_on_the_results": {"notes": ["Sound, from the elastic constants by the DFT code's revPBE+D3: in a polycrystal 4.20 km/s lengthwise and 1.90 in shear, from a bulk modulus of 138 GPa, a shear modulus of 39.0 GPa and a density of 10.78 g/cm³. Its acoustic impedance is 45.3 MRayl.", "The three waves' speeds in km/s are 3.85, 2.52 and 2.52 along a. Over all directions they range from 1.23 to 4.62.", "Debye temperature: 241 K, from a mean speed of 2.08 km/s, which is over the single crystal's directions and weights the slowest waves most.", "Cahill's model gives 0.63 W/(m K) at 300 K for the conductivity that its lattice would have as a glass, which is roughly the least that it could have.", "In revPBE+D3 it is a metal, whose electrons carry and scatter heat, so Slack's estimate is left out."]}, "run_times": {"this_calculation": ["revPBE+D3 relaxation in a fixed cell for the elastic constants, 2 runs (2 atoms, 25×25×25 k-mesh, 1 step): 4 to 8 s each on 16 vCPUs."]}}